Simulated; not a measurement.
{"formula": "Sc3CoAl5", "space_group": "Amm2", "property": "plasma frequency and Fermi velocity", "method": {"name": "r²SCAN", "program": "The DFT code and BoltzTraP2 26.3.1", "known_error": "In our tests on 28 metals, its plasma frequencies missed the measured ones by 13% in the median and were mostly too high, most of all in the magnets Fe and FeSn, at 1.7 and 2.6 times the measured."}, "notes": ["BoltzTraP2 interpolated the bands from 558 irreducible k-points. The sums over the Fermi surface are at 300 K, without spin–orbit coupling. The plasma frequency is Drude's, unscreened. All electrons are taken to have one mean free path λ, which isn't calculated. Correlations that make electrons heavier are left out.", "The remaining notes are on the crystal's structure and ground state.", "r²SCAN puts the magnetic metals Cr, Fe and Co too low in energy beside many of their compounds, so one that has been made can seem unstable, most of all where that element is among its competing phases."], "structure": {"cell": {"a": 4.239, "b": 11.832, "c": 6.305}, "sites": [["Sc", "2a", 0, 0, 0], ["Sc", "4d", 0, 0.2235, 0.3467], ["Co", "2b", 0.5, 0, 0.3285], ["Al", "2a", 0, 0, 0.4958], ["Al", "4e", 0.5, 0.1224, 0.6461], ["Al", "4e", 0.5, 0.1518, 0.0756]], "relaxed_in": "r²SCAN", "starting_structure": "a guess, made by putting other elements into another crystal's structure, and relaxing or resizing it with learned potentials"}, "values": {"plasma_frequency_eV": 2.54, "rms_fermi_velocity_1e5_m_per_s": 3.05, "resistivity_times_mean_free_path_1e-16_ohm_m2": 24.8, "lowest_plasma_frequency_eV": 2.08, "highest_plasma_frequency_eV": 3.24, "resistivity_times_mean_free_path_along_best_axis_1e-16_ohm_m2": 16.4, "resistivity_times_mean_free_path_along_worst_axis_1e-16_ohm_m2": 33.8}, "ground_state": {"method": "r²SCAN", "program": "dft", "energy_above_hull_meV_per_atom": 51, "magnetic_order": "none"}, "notes_on_the_results": {"notes": ["The plasma frequency is 3.24 eV along a, 2.14 along b and 2.08 along c, with a root mean square of 2.54. On their own k-mesh, these sums have 0.47 states per eV and atom at the Fermi level.", "The resistivity times λ is 16.4 × 10⁻¹⁶ Ω m² along a, 32.9 along c and 33.8 along b, with a harmonic mean of 24.8."]}, "run_times": {"this_property": ["r²SCAN single point with band energies (9 atoms, 320 k-points, bands at 92 k-points): 28 s on 4 vCPUs (AMD EPYC).", "r²SCAN single point with band energies, 4 runs (9 atoms, 320 k-points): from 11 s (bands at 230 k-points) to 18 s (bands at 320 k-points) on 16 vCPUs (AMD EPYC), summing to 61 s.", "BoltzTraP2, band interpolation and Boltzmann transport, 3 runs (9 atoms, 6 bands): from 4 s (92 irreducible k-points) to 5 s (558 irreducible k-points) on 4 vCPUs (AMD EPYC), summing to 13 s.", "Together these used 19 vCPU-minutes."]}}